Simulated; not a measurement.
{"formula": "SrCu2GeP", "space_group": "I4mm", "property": "relaxed structure and formation energy", "method": {"name": "r²SCAN", "program": "dft", "known_error": "On compounds other than oxides and halides in our tests, it missed measured formation enthalpies by 0.06 eV per atom and volumes by 1.6% on average. Its competing phases and elements may have used any of our builds. Put on one zero, their energies agreed within 0.13 meV per atom in nine of ten, but about one magnetic run in fifty ended in another state."}, "notes": ["A learned potential took the relaxation's first steps, and DFT finished it. No distortion of lower symmetry was looked for, except any that an order of spins or orbitals brings, so the crystal may be unstable against one.", "The hull is built from a list of measured and predicted phases of these elements, in the same method. Most of those were relaxed by a learned potential and then loosely by DFT, which in a few left the potential's cell as it was.", "In our tests the cohesive energies of 22 transition metals missed by 0.4 eV per atom on average, and a compound carries its elements' errors in proportion.", "The states at the Fermi level are averaged over about 0.1 eV.", "Our list of phases has no other structure of this formula, so none was compared."], "structure": {"cell": {"a": 4.159, "c": 10.081}, "sites": [["Sr", "2a", 0, 0, 0], ["Cu", "4b", 0, 0.5, 0.2452], ["Ge", "2a", 0, 0, 0.3747], ["P", "2a", 0, 0, 0.6201]], "relaxed_in": "r²SCAN", "before_relaxation": {"source": "a calculated one from the Open Quantum Materials Database", "space_group": "I4mm", "cell": {"a": 4.194, "c": 10.156}, "sites": [["Sr", "2a", 0, 0, 0], ["Cu", "4b", 0, 0.5, 0.2458], ["Ge", "2a", 0, 0, 0.3768], ["P", "2a", 0, 0, 0.6212]]}}, "values": {"formation_energy_eV_per_atom": -0.54, "energy_above_hull_meV_per_atom": 35, "cohesive_energy_eV_per_atom": 3.91, "band_gap_eV": 0.0, "states_at_fermi_level_per_eV_per_atom": 0.23, "unenhanced_sommerfeld_coefficient_mJ_per_K2_per_mol_of_atoms": 0.55, "density_g_per_cm3": 6.06, "volume_Å3_per_atom": 17.44, "magnetic_order": "none", "dimensions_of_bonding": 3, "is_polar": true, "nearest_neighbours_Å": {"Cu–P": 2.43, "Cu–Ge": 2.46, "Sr–P": 3.18}, "neighbours": {"Sr": "4 P at 3.18 Å and 4 Ge at 3.20 Å [1 more P at 3.83 Å]", "Cu": "2 P at 2.43 Å, 2 Ge at 2.46 Å and 4 Cu at 2.94 Å", "Ge": "4 Cu at 2.46 Å, 1 P at 2.47 Å and 4 Sr at 3.20 Å [1 more Sr at 3.78 Å]", "P": "4 Cu at 2.43 Å, 1 Ge at 2.47 Å and 4 Sr at 3.18 Å"}, "shortest_distances_of_other_pairs_Å": {"Sr–Cu": 3.23}, "lowest_mixture_of_other_formulas": [{"formula": "SrCuP", "space_group": "P6_3/mmc", "share_of_atoms": 0.6, "formation_energy_eV_per_atom": -0.958, "structure_is_from": "the Materials Project"}, {"formula": "Cu", "share_of_atoms": 0.2}, {"formula": "Ge", "share_of_atoms": 0.2}], "energy_above_that_mixture_meV_per_atom": 35}, "notes_on_the_results": {"notes": ["Through its 4 P, Sr shares edges with 4 Sr, and corners with 4 Sr (Sr–P–Sr 135°). That count leaves out Cu and Ge.", "The formation energy is relative to fcc Sr (ferromagnetic in r²SCAN, unlike the real metal; the moments lower that metal by about 8 meV per Sr atom), fcc Cu, diamond Ge and black P (measured enthalpies usually start from red P or else from white P, which lies higher).", "No lower state came from starting with parallel spins."]}, "run_times": {"relaxation_and_ground_state": ["The learned potential PET-MAD, first guess at the structure, which DFT may not use (5 atoms): 13 s on 4 vCPUs (Intel Xeon).", "r²SCAN single point, 5 runs (5 atoms): from 7 s (400 k-points, light settings) to 15 s (972 k-points) on 4 vCPUs (AMD EPYC), summing to 49 s.", "r²SCAN relaxation (5 atoms, 512 k-points, 5 steps): 16 s on 4 vCPUs (AMD EPYC).", "r²SCAN single point with band energies (5 atoms, 512 k-points, bands at 210 k-points): 17 s on 4 vCPUs (AMD EPYC).", "Together these used 6.3 vCPU-minutes."]}}